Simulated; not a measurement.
{"pair": "P–Ca", "atomic_numbers": [15, 20], "series": ["Short-range repulsion between P and another atom", "Short-range repulsion between Ca and another atom"], "about": "The energy of two neutral atoms as they're pushed together, over that of the separate atoms in the same method. It sets how an ion scatters and slows in plasma etching, sputtering and implantation. Each value is that of the lowest electronic state found with the nuclei at rest. A real collision can be too fast to stay in that state, and can eject electrons, and in a solid the neighbours change the last few eV.", "method": "All-electron calculations in PySCF, spin-unrestricted, with scalar relativity (spin-free X2C), Gaussian nuclei, density fitting and no spin–orbit coupling. The basis is Dyall's uncontracted all-electron triple-zeta one, to which we added even-tempered diffuse functions, and d and f functions in its gaps. It has no counterpoise correction. Of the functionals, r²SCAN is the main one, and only ωB97M-V has a term for dispersion.", "search": "At each distance r²SCAN searched the spins and the numbers of filled σ, π, δ and φ orbitals, in the like double-zeta basis, with real orbitals and the symmetry C2v. It moved one electron at a time, tried the neighbouring distances' configurations and orbitals, and tried opposite spins on the two atoms. The other methods ranked up to twelve of its configurations within 2 eV of its lowest, in that basis. Its own lowest few and each of theirs were then run in the triple-zeta basis, where each method gives its lowest. They all start from r²SCAN's orbitals, so they can miss a state that it puts higher or lacks, as where Hartree–Fock would part the two spins further, or slide into another of the same symmetry. No solution's stability was tested, so one may be a saddle point, and too high. For each free atom, up to eight within 2 eV were run in every method. A d-block atom was also run from every high-spin filling of its s and d orbitals, and of their hybrids. Under about 100 eV, Hartree–Fock then made a like search of its own for the pair, and gives the lower of its two results. MP2 and CCSD(T) weren't run on that search's states.", "correlated_methods": "CCSD(T) is unrestricted MP2 in the triple-zeta basis, plus the difference between CCSD(T) and MP2 in the double-zeta one, without its highest empty orbitals. For the pair it's the lowest over the configurations that are lowest in r²SCAN, ωB97M-V or MP2. A run with an amplitude over 0.6 has broken down, and isn't counted, for the pair or for an atom. CCSD(T) also needs the same Hartree–Fock determinant in both bases. So under 100 eV it isn't given where a jump in the difference between their MP2 correlation energies suggests otherwise, as at about 0.2% of points. MP2 and CCSD(T) correlate all 35 electrons.", "formulas": "ZBL, Kr–C and Molière aren't calculations of this pair. They're the general screened Coulomb formulas that simulators of sputtering and implantation use, with the last two on Firsov's screening length, as in SDTrimSP's manual (Mutzke et al., report IPP 2019-02).", "numerical_checks": "A sample of 89 pairs was searched again, about twice as widely. Atoms with open d shells are the hardest to search, and there is one such atom in 39 of those pairs, and two in 14. Of the sample's 1845 distances, the second search was over 0.05 eV lower at 5 (at worst by 0.08 eV, for Mg–La at 2.2 Å, or 4% of its energy of 2.11 eV), and the first at 4 (at worst by 0.12 eV, for Br–Zr at 2 Å, or 7.1% of its energy of -1.67 eV). At 24 test geometries of 12 pairs, a much finer grid, exact integrals on the same density, and dropping fewer nearly dependent functions each moved r²SCAN's repulsion by at most 0.004 eV, and at most 0.7%.", "lab_check": "This sort of pair hasn't been checked against measurements, which we have only for pairs of noble gases. Pairs of noble gases missed our check against 26 curves of 14 pairs, which were fitted to the scattering of fast beams between 1954 and 1974, and mostly come from one review (Leonas, Sov. Phys. Usp. 15, 266 (1973)). At the middles of those curves, from 0.4 to 78 eV, r²SCAN's closest approach is off by a mean 5.4% (the mark was 5%, the signed mean is +3.7% and the worst 13%), CCSD(T)'s by 5.4% and the ZBL formula's by 9.7%. In its changes between pairs, of a mean 0.61 Å, r²SCAN is off by 21% (the mark was a third), with the right sign in 219 of the 222 over 0.1 Å.", "free_atoms_in_r²SCAN": {"P": {"spin": 3, "highest_filled_level_eV": -6.68}, "Ca": {"spin": 0, "highest_filled_level_eV": -3.83}}, "energies_eV": [{"distance_Å": 0.15, "r²SCAN": 10544.1, "LDA": 10528.0, "PBE0": 10542.8, "ωB97M-V": 10547.8, "Hartree–Fock": 10556.0, "MP2": 10547.3, "CCSD(T)": 10548.7, "ZBL": 10228.6, "Kr–C": 10482.8, "Molière": 10050.7}, {"distance_Å": 0.2, "r²SCAN": 6046.7, "LDA": 6032.7, "PBE0": 6045.2, "ωB97M-V": 6049.4, "Hartree–Fock": 6055.4, "MP2": 6047.9, "CCSD(T)": 6049.2, "ZBL": 5910.0, "Kr–C": 6125.1, "Molière": 5907.4}, {"distance_Å": 0.25, "r²SCAN": 3832.4, "LDA": 3819.5, "PBE0": 3830.9, "ωB97M-V": 3834.5, "Hartree–Fock": 3840.8, "MP2": 3833.6, "CCSD(T)": 3834.8, "ZBL": 3706.8, "Kr–C": 3901.2, "Molière": 3812.1}, {"distance_Å": 0.3, "r²SCAN": 2642.4, "LDA": 2630.3, "PBE0": 2640.9, "ωB97M-V": 2644.2, "Hartree–Fock": 2651.4, "MP2": 2644.0, "CCSD(T)": 2645.2, "ZBL": 2456.4, "Kr–C": 2627.4, "Molière": 2622.1}, {"distance_Å": 0.35, "r²SCAN": 1843.2, "LDA": 1833.2, "PBE0": 1842.5, "ωB97M-V": 1844.7, "Hartree–Fock": 1852.5, "MP2": 1845.0, "CCSD(T)": 1846.1, "ZBL": 1695.2, "Kr–C": 1840.3, "Molière": 1887.8}, {"distance_Å": 0.4, "r²SCAN": 1301.1, "LDA": 1292.9, "PBE0": 1300.6, "ωB97M-V": 1302.4, "Hartree–Fock": 1309.0, "MP2": 1302.3, "CCSD(T)": 1303.3, "ZBL": 1207.5, "Kr–C": 1327.4, "Molière": 1405.4}, {"distance_Å": 0.45, "r²SCAN": 945.4, "LDA": 938.6, "PBE0": 945.2, "ωB97M-V": 946.6, "Hartree–Fock": 952.4, "MP2": 946.4, "CCSD(T)": 947.2, "ZBL": 882.4, "Kr–C": 980.0, "Molière": 1072.8}, {"distance_Å": 0.5, "r²SCAN": 707.6, "LDA": 701.7, "PBE0": 707.6, "ωB97M-V": 708.7, "Hartree–Fock": 714.1, "MP2": 708.5, "CCSD(T)": 709.2, "ZBL": 658.6, "Kr–C": 737.3, "Molière": 834.5}, {"distance_Å": 0.6, "r²SCAN": 428.3, "LDA": 423.4, "PBE0": 428.4, "ωB97M-V": 429.2, "Hartree–Fock": 434.4, "MP2": 429.4, "CCSD(T)": 429.8, "ZBL": 385.8, "Kr–C": 436.9, "Molière": 525.8}, {"distance_Å": 0.7, "r²SCAN": 282.0, "LDA": 277.7, "PBE0": 282.0, "ωB97M-V": 282.6, "Hartree–Fock": 288.0, "MP2": 283.2, "CCSD(T)": 283.3, "ZBL": 238.0, "Kr–C": 271.7, "Molière": 343.7}, {"distance_Å": 0.8, "r²SCAN": 190.5, "LDA": 187.6, "PBE0": 190.9, "ωB97M-V": 191.9, "Hartree–Fock": 195.8, "MP2": 192.5, "CCSD(T)": 192.8, "ZBL": 152.5, "Kr–C": 175.4, "Molière": 230.3}, {"distance_Å": 0.9, "r²SCAN": 125.5, "LDA": 122.5, "PBE0": 125.8, "ωB97M-V": 126.5, "Hartree–Fock": 132.3, "MP2": 126.6, "CCSD(T)": 127.2, "ZBL": 100.7, "Kr–C": 116.7, "Molière": 157.1}, {"distance_Å": 1.0, "r²SCAN": 80.36, "LDA": 77.86, "PBE0": 80.74, "ωB97M-V": 81.3, "Hartree–Fock": 86.19, "MP2": 81.51, "CCSD(T)": 82.11, "ZBL": 68.03, "Kr–C": 79.44, "Molière": 108.6}, {"distance_Å": 1.1, "r²SCAN": 51.09, "LDA": 48.83, "PBE0": 51.4, "ωB97M-V": 51.84, "Hartree–Fock": 56.21, "MP2": 52.25, "CCSD(T)": 52.66, "ZBL": 46.89, "Kr–C": 55.11, "Molière": 75.81}, {"distance_Å": 1.2, "r²SCAN": 32.76, "LDA": 30.84, "PBE0": 33.11, "ωB97M-V": 33.47, "Hartree–Fock": 37.43, "MP2": 33.98, "CCSD(T)": 34.34, "ZBL": 32.87, "Kr–C": 38.8, "Molière": 53.39}, {"distance_Å": 1.3, "r²SCAN": 21.37, "LDA": 19.71, "PBE0": 21.74, "ωB97M-V": 22.05, "Hartree–Fock": 25.66, "MP2": 22.61, "CCSD(T)": 22.93, "ZBL": 23.39, "Kr–C": 27.66, "Molière": 37.86}, {"distance_Å": 1.4, "r²SCAN": 14.21, "LDA": 12.75, "PBE0": 14.58, "ωB97M-V": 14.86, "Hartree–Fock": 18.16, "MP2": 15.42, "CCSD(T)": 15.7, "ZBL": 16.88, "Kr–C": 19.9, "Molière": 27.02}, {"distance_Å": 1.5, "r²SCAN": 9.45, "LDA": 8.273, "PBE0": 9.882, "ωB97M-V": 10.16, "Hartree–Fock": 13.23, "MP2": 10.73, "CCSD(T)": 10.97, "ZBL": 12.33, "Kr–C": 14.44, "Molière": 19.37}, {"distance_Å": 1.6, "r²SCAN": 5.994, "LDA": 4.973, "PBE0": 6.471, "ωB97M-V": 6.774, "Hartree–Fock": 9.843, "MP2": 7.493, "CCSD(T)": 7.685, "ZBL": 9.107, "Kr–C": 10.54, "Molière": 13.96}, {"distance_Å": 1.8, "r²SCAN": 1.741, "LDA": 0.925, "PBE0": 2.193, "ωB97M-V": 2.516, "Hartree–Fock": 5.394, "MP2": 3.088, "CCSD(T)": 3.288, "ZBL": 5.131, "Kr–C": 5.708, "Molière": 7.325}, {"distance_Å": 2.0, "r²SCAN": -0.356, "LDA": -1.007, "PBE0": 0.071, "ωB97M-V": 0.357, "Hartree–Fock": 2.804, "MP2": 0.964, "CCSD(T)": 1.058, "ZBL": 3.0, "Kr–C": 3.14, "Molière": 3.892}, {"distance_Å": 2.2, "r²SCAN": -1.206, "LDA": -1.793, "PBE0": -0.853, "ωB97M-V": -0.563, "Hartree–Fock": 0.949, "MP2": -0.128, "CCSD(T)": -0.158, "ZBL": 1.81, "Kr–C": 1.748, "Molière": 2.089}], "closest_approach": {"about": "The turning point of a head-on collision with that energy in the centre-of-mass frame, by interpolating each method's energies.", "values": [{"energy_eV": 1, "distance_Å": {"r²SCAN": 1.854, "LDA": 1.794, "PBE0": 1.893, "ωB97M-V": 1.922, "Hartree–Fock": 2.192, "MP2": 1.996, "CCSD(T)": 2.007, "ZBL": 2.449, "Kr–C": 2.394, "Molière": 2.44}, "formulas'_errors_in_%_of_r²SCAN's_distance": {"ZBL": 32.1, "Kr–C": 29.1, "Molière": 31.6}, "of_the_methods_but_Hartree–Fock": {"spread_in_%_of_r²SCAN's_distance": 11.4, "against_ZBL": "all stop the atoms closer together"}}, {"energy_eV": 3, "distance_Å": {"r²SCAN": 1.725, "LDA": 1.68, "PBE0": 1.75, "ωB97M-V": 1.769, "Hartree–Fock": 1.983, "MP2": 1.806, "CCSD(T)": 1.82, "ZBL": 2.0, "Kr–C": 2.015, "Molière": 2.083}, "formulas'_errors_in_%_of_r²SCAN's_distance": {"ZBL": 16.0, "Kr–C": 16.8, "Molière": 20.8}, "of_the_methods_but_Hartree–Fock": {"spread_in_%_of_r²SCAN's_distance": 8.1, "against_ZBL": "all stop the atoms closer together"}}, {"energy_eV": 10, "distance_Å": {"r²SCAN": 1.487, "LDA": 1.457, "PBE0": 1.497, "ωB97M-V": 1.504, "Hartree–Fock": 1.595, "MP2": 1.52, "CCSD(T)": 1.526, "ZBL": 1.569, "Kr–C": 1.617, "Molière": 1.703}, "formulas'_errors_in_%_of_r²SCAN's_distance": {"ZBL": 5.5, "Kr–C": 8.8, "Molière": 14.5}, "of_the_methods_but_Hartree–Fock": {"spread_in_%_of_r²SCAN's_distance": 4.7, "against_ZBL": "all stop the atoms closer together"}}, {"energy_eV": 30, "distance_Å": {"r²SCAN": 1.22, "LDA": 1.206, "PBE0": 1.223, "ωB97M-V": 1.226, "Hartree–Fock": 1.258, "MP2": 1.23, "CCSD(T)": 1.233, "ZBL": 1.226, "Kr–C": 1.276, "Molière": 1.369}, "formulas'_errors_in_%_of_r²SCAN's_distance": {"ZBL": 0.5, "Kr–C": 4.5, "Molière": 12.2}, "of_the_methods_but_Hartree–Fock": {"spread_in_%_of_r²SCAN's_distance": 2.2, "against_ZBL": "they disagree on the sign"}}, {"energy_eV": 100, "distance_Å": {"r²SCAN": 0.951, "LDA": 0.945, "PBE0": 0.952, "ωB97M-V": 0.954, "Hartree–Fock": 0.966, "MP2": 0.954, "CCSD(T)": 0.955, "ZBL": 0.902, "Kr–C": 0.939, "Molière": 1.023}, "formulas'_errors_in_%_of_r²SCAN's_distance": {"ZBL": -5.2, "Kr–C": -1.3, "Molière": 7.5}, "of_the_methods_but_Hartree–Fock": {"spread_in_%_of_r²SCAN's_distance": 1.1, "against_ZBL": "all stop the atoms farther apart"}}, {"energy_eV": 300, "distance_Å": {"r²SCAN": 0.685, "LDA": 0.681, "PBE0": 0.685, "ωB97M-V": 0.685, "Hartree–Fock": 0.69, "MP2": 0.686, "CCSD(T)": 0.686, "ZBL": 0.651, "Kr–C": 0.678, "Molière": 0.733}, "formulas'_errors_in_%_of_r²SCAN's_distance": {"ZBL": -4.9, "Kr–C": -0.9, "Molière": 7.1}, "of_the_methods_but_Hartree–Fock": {"spread_in_%_of_r²SCAN's_distance": 0.7, "against_ZBL": "all stop the atoms farther apart"}}, {"energy_eV": 1000, "distance_Å": {"r²SCAN": 0.4408, "LDA": 0.4397, "PBE0": 0.4408, "ωB97M-V": 0.441, "Hartree–Fock": 0.442, "MP2": 0.441, "CCSD(T)": 0.4411, "ZBL": 0.4296, "Kr–C": 0.4466, "Molière": 0.4637}, "formulas'_errors_in_%_of_r²SCAN's_distance": {"ZBL": -2.5, "Kr–C": 1.3, "Molière": 5.2}, "of_the_methods_but_Hartree–Fock": {"spread_in_%_of_r²SCAN's_distance": 0.3, "against_ZBL": "all stop the atoms farther apart"}}, {"energy_eV": 3000, "distance_Å": {"r²SCAN": 0.2824, "LDA": 0.2818, "PBE0": 0.2824, "ωB97M-V": 0.2825, "Hartree–Fock": 0.2828, "MP2": 0.2825, "CCSD(T)": 0.2825, "ZBL": 0.275, "Kr–C": 0.2826, "Molière": 0.2812}, "formulas'_errors_in_%_of_r²SCAN's_distance": {"ZBL": -2.6, "Kr–C": 0.1, "Molière": -0.4}, "of_the_methods_but_Hartree–Fock": {"spread_in_%_of_r²SCAN's_distance": 0.2, "against_ZBL": "all stop the atoms farther apart"}}]}, "momentum_transfer_cross_section": {"about": "The classical scattering integral of 1 − cos θ over the impact area, at that energy in the centre-of-mass frame, by our own quadrature. A calculated curve counts only where it's positive, so the pair's attraction is left out. The nuclear stopping is the energy that the moving atom loses to one at rest, integrated over the impact area, and so is that area times half its loss in a head-on collision. It's for the elements' mean masses, and leaves out electronic stopping.", "values": [{"energy_eV": 100, "area_Å²": {"r²SCAN": 3.35, "LDA": 3.3, "PBE0": 3.35, "ωB97M-V": 3.36, "MP2": 3.36, "CCSD(T)": 3.37, "ZBL": 3.11, "Kr–C": 3.38, "Molière": 3.98}, "formulas'_errors_in_%_of_r²SCAN's_area": {"ZBL": -7.1, "Kr–C": 1.1, "Molière": 18.9}, "nuclear_stopping": {"P on Ca": {"energy_in_the_laboratory_eV": 177, "eV_Å²": {"r²SCAN": 292.0, "ZBL": 271.0}}, "Ca on P": {"energy_in_the_laboratory_eV": 229, "eV_Å²": {"r²SCAN": 377.0, "ZBL": 351.0}}}}, {"energy_eV": 300, "area_Å²": {"r²SCAN": 1.92, "LDA": 1.9, "PBE0": 1.92, "ωB97M-V": 1.92, "MP2": 1.92, "CCSD(T)": 1.93, "ZBL": 1.68, "Kr–C": 1.83, "Molière": 2.17}, "formulas'_errors_in_%_of_r²SCAN's_area": {"ZBL": -12.2, "Kr–C": -4.5, "Molière": 13.0}, "nuclear_stopping": {"P on Ca": {"energy_in_the_laboratory_eV": 532, "eV_Å²": {"r²SCAN": 502.0, "ZBL": 441.0}}, "Ca on P": {"energy_in_the_laboratory_eV": 688, "eV_Å²": {"r²SCAN": 649.0, "ZBL": 570.0}}}}, {"energy_eV": 1000, "area_Å²": {"r²SCAN": 0.829, "LDA": 0.824, "PBE0": 0.829, "ωB97M-V": 0.83, "MP2": 0.83, "CCSD(T)": 0.83, "ZBL": 0.773, "Kr–C": 0.839, "Molière": 0.944}, "formulas'_errors_in_%_of_r²SCAN's_area": {"ZBL": -6.7, "Kr–C": 1.2, "Molière": 13.9}, "nuclear_stopping": {"P on Ca": {"energy_in_the_laboratory_eV": 1773, "eV_Å²": {"r²SCAN": 723.0, "ZBL": 674.0}}, "Ca on P": {"energy_in_the_laboratory_eV": 2294, "eV_Å²": {"r²SCAN": 935.0, "ZBL": 872.0}}}}, {"energy_eV": 3000, "area_Å²": {"r²SCAN": 0.361, "LDA": 0.359, "PBE0": 0.361, "ωB97M-V": 0.361, "MP2": 0.361, "CCSD(T)": 0.361, "ZBL": 0.338, "Kr–C": 0.362, "Molière": 0.375}, "formulas'_errors_in_%_of_r²SCAN's_area": {"ZBL": -6.2, "Kr–C": 0.4, "Molière": 4.0}, "nuclear_stopping": {"P on Ca": {"energy_in_the_laboratory_eV": 5319, "eV_Å²": {"r²SCAN": 943.0, "ZBL": 885.0}}, "Ca on P": {"energy_in_the_laboratory_eV": 6882, "eV_Å²": {"r²SCAN": 1220.0, "ZBL": 1150.0}}}}]}, "electronic_states": {"about": "In r²SCAN. The screening is the energy as a share of the bare nuclei's repulsion. The spin is the excess of electrons with one spin over those with the other, or 2S. Where S² is well over S(S + 1), the determinant mixes several spin states, and its spin needn't be the true ground state's. Other methods' spins are given where their lowest configuration's differs. A dipole is positive if the second atom's end is. The next configuration's energy is over the lowest's, and is given only where one that was run lies within 1 eV. It has to differ in its numbers of σ, π, δ or φ electrons, or of doubly filled orbitals.", "values": [{"distance_Å": 0.15, "screening": 0.366, "electrons": "17 σ, 14 π, 4 δ", "spin": 3, "S²": 3.75, "highest_filled_level_eV": -5.08, "dipole_D": -0.63, "starts_tried": 10}, {"distance_Å": 0.2, "screening": 0.28, "electrons": "17 σ, 14 π, 4 δ", "spin": 3, "S²": 3.75, "highest_filled_level_eV": -4.6, "dipole_D": 0.13, "starts_tried": 14}, {"distance_Å": 0.25, "screening": 0.222, "electrons": "17 σ, 14 π, 4 δ", "spin": 3, "S²": 3.75, "highest_filled_level_eV": -4.26, "dipole_D": 0.83, "starts_tried": 16}, {"distance_Å": 0.3, "screening": 0.184, "electrons": "17 σ, 14 π, 4 δ", "spin": 3, "S²": 3.75, "highest_filled_level_eV": -3.59, "dipole_D": 0.22, "starts_tried": 17}, {"distance_Å": 0.35, "screening": 0.149, "electrons": "18 σ, 13 π, 4 δ", "spin": 1, "S²": 0.75, "highest_filled_level_eV": -1.7, "dipole_D": 3.5, "next_configuration_eV": 0.12, "starts_tried": 7}, {"distance_Å": 0.4, "screening": 0.12, "electrons": "18 σ, 13 π, 4 δ", "spin": 1, "S²": 0.75, "highest_filled_level_eV": -1.72, "dipole_D": 3.7, "next_configuration_eV": 0.72, "starts_tried": 6}, {"distance_Å": 0.45, "screening": 0.0985, "electrons": "18 σ, 13 π, 4 δ", "spin": 1, "S²": 0.75, "highest_filled_level_eV": -1.99, "dipole_D": 3.59, "starts_tried": 6}, {"distance_Å": 0.5, "screening": 0.0819, "electrons": "18 σ, 13 π, 4 δ", "spin": 1, "S²": 0.75, "highest_filled_level_eV": -2.38, "dipole_D": 3.64, "starts_tried": 7}, {"distance_Å": 0.6, "screening": 0.0595, "electrons": "18 σ, 13 π, 4 δ", "spin": 1, "S²": 0.76, "highest_filled_level_eV": -2.95, "dipole_D": 3.99, "starts_tried": 13}, {"distance_Å": 0.7, "screening": 0.0457, "electrons": "18 σ, 13 π, 4 δ", "spin": 1, "S²": 0.76, "highest_filled_level_eV": -3.24, "dipole_D": 3.73, "next_configuration_eV": 0.3, "starts_tried": 22}, {"distance_Å": 0.8, "screening": 0.0353, "electrons": "18 σ, 15 π, 2 δ", "spin": 5, "S²": 8.78, "highest_filled_level_eV": -3.6, "dipole_D": 2.23, "next_configuration_eV": 0.65, "starts_tried": 20}, {"distance_Å": 0.9, "screening": 0.0261, "electrons": "18 σ, 16 π, 1 δ", "spin": 1, "S²": 0.77, "highest_filled_level_eV": -3.12, "dipole_D": 2.87, "next_configuration_eV": 0.89, "starts_tried": 17}, {"distance_Å": 1.0, "screening": 0.0186, "electrons": "18 σ, 16 π, 1 δ", "spin": 1, "S²": 0.75, "highest_filled_level_eV": -1.98, "dipole_D": 3.04, "next_configuration_eV": 0.24, "starts_tried": 20}, {"distance_Å": 1.1, "screening": 0.013, "electrons": "19 σ, 16 π", "spin": 1, "S²": 0.75, "highest_filled_level_eV": -2.83, "dipole_D": 1.78, "next_configuration_eV": 0.59, "starts_tried": 8}, {"distance_Å": 1.2, "screening": 0.0091, "electrons": "19 σ, 16 π", "spin": 1, "S²": 0.75, "highest_filled_level_eV": -2.91, "dipole_D": 1.88, "next_configuration_eV": 0.97, "starts_tried": 8}, {"distance_Å": 1.3, "screening": 0.00643, "electrons": "19 σ, 16 π", "spin": 1, "S²": 0.75, "highest_filled_level_eV": -2.99, "dipole_D": 1.74, "starts_tried": 8}, {"distance_Å": 1.4, "screening": 0.0046, "electrons": "19 σ, 16 π", "spin": 1, "S²": 0.75, "highest_filled_level_eV": -3.11, "dipole_D": 1.18, "starts_tried": 8}, {"distance_Å": 1.5, "screening": 0.00328, "electrons": "19 σ, 16 π", "spin": 1, "S²": 0.75, "highest_filled_level_eV": -3.06, "dipole_D": 0.7, "starts_tried": 8}, {"distance_Å": 1.6, "screening": 0.00222, "electrons": "19 σ, 16 π", "spin": 1, "S²": 0.76, "highest_filled_level_eV": -3.25, "dipole_D": 2.74, "starts_tried": 11}, {"distance_Å": 1.8, "screening": 0.000726, "electrons": "19 σ, 16 π", "spin": 1, "S²": 0.76, "highest_filled_level_eV": -3.87, "dipole_D": 5.88, "starts_tried": 9}, {"distance_Å": 2.0, "screening": -0.000165, "electrons": "19 σ, 16 π", "spin": 1, "S²": 0.76, "highest_filled_level_eV": -3.82, "dipole_D": 7.91, "next_configuration_eV": 0.61, "starts_tried": 14}, {"distance_Å": 2.2, "screening": -0.000614, "electrons": "20 σ, 15 π", "spin": 1, "S²": 0.85, "highest_filled_level_eV": -3.89, "dipole_D": 6.87, "next_configuration_eV": 0.05, "starts_tried": 19}]}, "convergence_with_the_basis": [{"distance_Å": 0.3, "r²SCAN_eV": {"double_zeta": 2668.9, "triple_zeta": 2642.4, "quadruple_zeta": 2640.4}, "triple_over_quadruple_in_%": 0.1}, {"distance_Å": 0.7, "r²SCAN_eV": {"double_zeta": 287.4, "triple_zeta": 282.0, "quadruple_zeta": 281.7}, "triple_over_quadruple_in_%": 0.1}, {"distance_Å": 1.2, "r²SCAN_eV": {"double_zeta": 33.65, "triple_zeta": 32.76, "quadruple_zeta": 32.68}, "triple_over_quadruple_in_%": 0.3}, {"distance_Å": 1.8, "r²SCAN_eV": {"double_zeta": 2.018, "triple_zeta": 1.741, "quadruple_zeta": 1.716}, "triple_over_quadruple_in_%": 1.5}], "against_VASP": {"about": "How close VASP's PAW files can come. These are other runs than those above: r²SCAN without spin and with Fermi smearing of 0.3 eV, for the pair and its atoms, so that both codes treat spin and occupations alike. The values are free energies. VASP had its PBE-made files, a cubic box of 11 Å and the stated cutoff. Its error is against PySCF with all electrons, and includes those of its frozen cores, its overlapping spheres, its cutoff and its box, and that of PySCF's basis. The box's reached 3.5% in tests with Cs, at 3 eV. VASP's error is given as a percentage only where the all-electron repulsion is over 3 eV. A null is a run that didn't converge or finish, as VASP's may not where its spheres overlap far.", "values": [{"distance_Å": 0.7, "all_electrons_eV": 280.6, "VASP_eV": {"P and Ca_pv at 400 eV": 120.7, "P and Ca_sv at 400 eV": 183.3, "P_h and Ca_sv_GW at 900 eV": 242.1}, "error_in_%": {"P and Ca_pv at 400 eV": -57.0, "P and Ca_sv at 400 eV": -34.7, "P_h and Ca_sv_GW at 900 eV": -13.7}}, {"distance_Å": 0.8, "all_electrons_eV": 190.5, "VASP_eV": {"P and Ca_pv at 400 eV": 76.36, "P and Ca_sv at 400 eV": 120.1, "P_h and Ca_sv_GW at 900 eV": 163.8}, "error_in_%": {"P and Ca_pv at 400 eV": -59.9, "P and Ca_sv at 400 eV": -37.0, "P_h and Ca_sv_GW at 900 eV": -14.0}}, {"distance_Å": 0.9, "all_electrons_eV": 124.3, "VASP_eV": {"P and Ca_pv at 400 eV": 50.68, "P and Ca_sv at 400 eV": 80.87, "P_h and Ca_sv_GW at 900 eV": 109.4}, "error_in_%": {"P and Ca_pv at 400 eV": -59.2, "P and Ca_sv at 400 eV": -34.9, "P_h and Ca_sv_GW at 900 eV": -12.0}}, {"distance_Å": 1.0, "all_electrons_eV": 78.84, "VASP_eV": {"P and Ca_pv at 400 eV": 35.72, "P and Ca_sv at 400 eV": 55.61, "P_h and Ca_sv_GW at 900 eV": 72.34}, "error_in_%": {"P and Ca_pv at 400 eV": -54.7, "P and Ca_sv at 400 eV": -29.5, "P_h and Ca_sv_GW at 900 eV": -8.2}}, {"distance_Å": 1.1, "all_electrons_eV": 49.72, "VASP_eV": {"P and Ca_pv at 400 eV": 26.52, "P and Ca_sv at 400 eV": 38.5, "P_h and Ca_sv_GW at 900 eV": 47.37}, "error_in_%": {"P and Ca_pv at 400 eV": -46.7, "P and Ca_sv at 400 eV": -22.6, "P_h and Ca_sv_GW at 900 eV": -4.7}}, {"distance_Å": 1.2, "all_electrons_eV": 31.47, "VASP_eV": {"P and Ca_pv at 400 eV": 20.26, "P and Ca_sv at 400 eV": 26.63, "P_h and Ca_sv_GW at 900 eV": 30.78}, "error_in_%": {"P and Ca_pv at 400 eV": -35.6, "P and Ca_sv at 400 eV": -15.4, "P_h and Ca_sv_GW at 900 eV": -2.2}}, {"distance_Å": 1.3, "all_electrons_eV": 20.1, "VASP_eV": {"P and Ca_pv at 400 eV": 15.5, "P and Ca_sv at 400 eV": 18.29, "P_h and Ca_sv_GW at 900 eV": 19.93}, "error_in_%": {"P and Ca_pv at 400 eV": -22.9, "P and Ca_sv at 400 eV": -9.0, "P_h and Ca_sv_GW at 900 eV": -0.8}}, {"distance_Å": 1.4, "all_electrons_eV": 12.91, "VASP_eV": {"P and Ca_pv at 400 eV": 11.58, "P and Ca_sv at 400 eV": 12.38, "P_h and Ca_sv_GW at 900 eV": 12.87}, "error_in_%": {"P and Ca_pv at 400 eV": -10.4, "P and Ca_sv at 400 eV": -4.1, "P_h and Ca_sv_GW at 900 eV": -0.4}}, {"distance_Å": 1.5, "all_electrons_eV": 8.166, "VASP_eV": {"P and Ca_pv at 400 eV": 8.177, "P and Ca_sv at 400 eV": 8.103, "P_h and Ca_sv_GW at 900 eV": 8.14}, "error_in_%": {"P and Ca_pv at 400 eV": 0.1, "P and Ca_sv at 400 eV": -0.8, "P_h and Ca_sv_GW at 900 eV": -0.3}}, {"distance_Å": 1.6, "all_electrons_eV": 4.798, "VASP_eV": {"P and Ca_pv at 400 eV": 5.222, "P and Ca_sv at 400 eV": 4.891, "P_h and Ca_sv_GW at 900 eV": 4.78}, "error_in_%": {"P and Ca_pv at 400 eV": 8.8, "P and Ca_sv at 400 eV": 1.9, "P_h and Ca_sv_GW at 900 eV": -0.4}}, {"distance_Å": 1.8, "all_electrons_eV": 0.608, "VASP_eV": {"P and Ca_pv at 400 eV": 0.987, "P and Ca_sv at 400 eV": 0.707, "P_h and Ca_sv_GW at 900 eV": 0.593}}, {"distance_Å": 2.0, "all_electrons_eV": -1.594, "VASP_eV": {"P and Ca_pv at 400 eV": -1.353, "P and Ca_sv at 400 eV": -1.525, "P_h and Ca_sv_GW at 900 eV": -1.6}}]}, "run_times": ["a free atom's levels in PySCF, in r²SCAN and then Hartree–Fock, to choose its frozen core, 2 runs (1 atoms): 3 s each on 16 vCPUs (AMD EPYC).", "all-electron runs of a free atom in PySCF: a search of its configurations in r²SCAN, and then LDA, PBE0, ωB97M-V, Hartree–Fock, MP2 and CCSD(T), 2 runs (1 atoms): 8 to 37 s each on 16 vCPUs (AMD EPYC).", "all-electron runs of the pair at each distance in PySCF: a search of its configurations in r²SCAN, and then LDA, PBE0, ωB97M-V, Hartree–Fock, MP2 and CCSD(T) (2 atoms): 3,478 s on 16 vCPUs (AMD EPYC).", "a search of the pair's configurations, in all-electron Hartree–Fock in PySCF (2 atoms): 230 s on 16 vCPUs (AMD EPYC).", "all-electron r²SCAN single points without spin in PySCF, of the pair and its atoms (2 atoms): 40 s on 16 vCPUs (AMD EPYC)."]}